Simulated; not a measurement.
{"formula": "KIrH2Cl8", "space_group": "P-1", "property": "Mössbauer parameters", "of": {"nucleus": "193Ir"}, "method": {"name": "r²SCAN+rVV10", "program": "dft", "known_error": "These runs use the DFT code's usual PAW data, as the ground state did."}, "notes": ["The hyperfine field rests on the calculated magnetic order, leaves out its orbital and dipolar parts, which can be as large, and isn't given as a value. It has hardly been tested at this nucleus, and may be several times off.", "Spin–orbit coupling is left out, which can move the gradients at and beside Ir. In our tests it moved some heavy elements' by next to nothing, and Bi's in Bi₂Se₃ by over half.", "The gradients are those of the magnetic state, whose order, uneven filling of the orbitals or slight distortion can give a site a gradient or an asymmetry that the structure's symmetry forbids.", "The gradient at Ir depends on how its open d shell is filled, which spin–orbit coupling, left out here, can change. In our tests on four salts of Fe with nearly degenerate d orbitals, the splittings were mostly 1.6 to 3 times too large.", "The remaining notes are on the crystal's structure and ground state.", "Without a U, the gap in r²SCAN+rVV10 of a compound with moments on an open d shell can be several times too narrow.", "The magnetic orders were compared without spin–orbit coupling, which is strong on Ir, and can change which is lowest.", "r²SCAN+rVV10 can choose the wrong magnetic order, or give one to a crystal that really has none."], "caution": "The crystal's structure or ground state is in some doubt; see the notes after the results.", "values": {"sites": {"Ir": {"isomer_shift_mm_per_s": -0.37, "quadrupole_splitting_mm_per_s": 4.16, "Vzz_1e21_V_per_m2": 24.6, "asymmetry": 0.77, "Vzz_axis": "at 27° to its shortest bond (to Cl)", "contact_hyperfine_field_T": null}}}, "structure": {"cell": {"a": 5.903, "b": 6.157, "c": 7.777, "alpha": 73.21, "beta": 80.48, "gamma": 82.06}, "sites": [["K", "1a", 0, 0, 0], ["Ir", "1g", 0, 0.5, 0.5], ["H", "2i", 0.3815, 0.1721, 0.2818], ["Cl", "2i", 0.0991, 0.5302, 0.7672], ["Cl", "2i", 0.3242, 0.6608, 0.3454], ["Cl", "2i", 0.202, 0.1401, 0.5523], ["Cl", "2i", 0.4528, 0.2124, 0.1081]], "relaxed_in": "r²SCAN+rVV10", "starting_structure": "a calculated one from the Alexandria database"}, "ground_state": {"method": "r²SCAN+rVV10", "program": "dft", "energy_above_hull_meV_per_atom": 18, "magnetic_order": "antiferromagnetic"}, "notes_on_the_results": {"notes": ["The parameters are for atoms at rest. Velocities are for the γ ray of 73 keV. The splitting has the sign of eQVzz, for the ground level's tabulated quadrupole moment Q of +751 mb (Stone, IAEA, INDC(NDS)-0833, 2021).", "At Ir the calculation gives a contact hyperfine field of size 39.4 T.", "By Löwdin's projections in the DFT code, Ir's d orbitals hold 7.23 electrons, and dxy + dx²−y² − (dxz + dyz)/2 − dz² is +0.37, with z along the axis of Vzz. These counts move charge from anions to cations, so they compare only between sites with like neighbours, and to about 0.03 electron. A positive imbalance makes Vzz more positive, but uneven p orbitals, which aren't counted, often outweigh it.", "The isomer shift is against Ir metal, from the density at the nucleus by a straight line that is fitted to the measured shifts of 7 sites. So few sites make the known error itself unsure, and five of them are complex ions, which we calculated in salts of our own choice.", "The remaining notes are on the crystal's structure and ground state.", "The crystal's relaxation moved far from the starting structure.", "The crystal's strongest bonds, judged by their lengths, formed chains before its relaxation, and now form a three-dimensional network.", "By the formula's charges, its Ir has four 5d electrons, and in an octahedron spin–orbit coupling usually leaves such an ion with no moment (J = 0). So the real crystal may well have no moments on Ir, and no order of them. In our tests K₂OsBr₆ and Ba₂YIrO₆ kept their moments even with the coupling, though both are really non-magnetic (Warzanowski et al., doi:10.1103/PhysRevB.108.125120, 2023; and Hammerath et al., arXiv:1707.06027, 2017)."]}, "run_times": {"this_property": ["r²SCAN+rVV10 single point with electric field gradients (24 atoms, 192 k-points, spin-polarised): 72 s on 16 vCPUs (Intel Xeon).", "r²SCAN+rVV10 single point (24 atoms, 192 k-points, spin-polarised): 3.7 min on 16 vCPUs (Intel Xeon).", "Together these used 79 vCPU-minutes."]}}